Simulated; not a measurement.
{"formula": "AgRhO2", "space_group": "R-3m", "property": "core-level binding energy in X-ray photoemission", "of": {"line": "Ag 3d5/2"}, "method": {"name": "HSE06 without the valence electrons' spin–orbit coupling, with a core electron taken out of one atom in a supercell of 64 atoms, and the valence electrons relaxed (ΔSCF)", "program": "dft", "known_error": "In our tests without moments, this calculation in HSE06 put 15 measured lines of elements past Ti too low by 0.4 to 2.8 eV, so only differences between one element's crystals should be set against measurements."}, "notes": ["The hole leaves the supercell charged. The DFT code adds 0.21 eV for its periodic images, with the electrons' permittivity of 10.2 to 10.5 that it gives in r²SCAN.", "Counted from the valence band's top, an energy tells as much of that top as of the atom's charge, and a spectrum that is counted from the Fermi level would lie higher.", "The energies are the calculation's own, with no measured line to set their scale. In the supercell, the DFT code's search for a lower state of the electrons was off. Satellites, vibrations and surfaces are left out.", "The remaining notes are on the crystal's structure and ground state.", "r²SCAN puts Cu's and Ag's filled d levels too high, so such a compound's gap is typically 0.8 to 1.5 eV too narrow, and can close."], "values": {"binding_energy_from_the_valence_band_top_eV": 365.22, "counted_from": "the valence band's top"}, "structure": {"cell": {"a": 3.075, "c": 18.684}, "sites": [["Ag", "3a", 0, 0, 0], ["Rh", "3b", 0, 0, 0.5], ["O", "6c", 0, 0, 0.1126]], "relaxed_in": "r²SCAN", "starting_structure": "a calculated one from the Materials Project"}, "ground_state": {"method": "r²SCAN", "program": "dft", "energy_above_hull_meV_per_atom": 0, "magnetic_order": "none"}, "notes_on_the_results": {"notes": ["The same calculation in plain r²SCAN gives 368.12 eV. Part of that difference is the core's own, and alike in all of the element's crystals."]}, "run_times": {"this_property": ["HSE06 single point (4 atoms, 432 k-points): 10 s on 16 vCPUs (AMD EPYC).", "r²SCAN DFPT permittivity and Born charges with their ground state (4 atoms, 722 k-points, further k-points of its own for the field's response): 32 s on 4 vCPUs (AMD EPYC).", "pydefect, image-charge correction: 2 s on 4 vCPUs (AMD EPYC).", "HSE06 ΔSCF core-level binding energy from a ground state and a spin-polarised core-hole run (64 atoms, 3×3×3 k-mesh): 28 min on 32 vCPUs (AMD EPYC).", "r²SCAN single point (4 atoms, 432 k-points): 5 s on 4 vCPUs (AMD EPYC).", "r²SCAN ΔSCF core-level binding energy from a ground state and a spin-polarised core-hole run (64 atoms, 3×3×3 k-mesh): 93 s on 16 vCPUs (AMD EPYC).", "Together these used 16 vCPU-hours."]}}